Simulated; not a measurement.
{"material": "amorphous Ga₀.₈Ta₀.₂O₁.₇ on GaN", "family": "amorphous insulators on GaN and silicon carbide", "design": {"channel": "GaN", "host": "Ga", "guest": "Ta", "share": 0.2, "nitrogen": 0}, "what": "one periodic stack of amorphous Ga₀.₈Ta₀.₂O₁.₇ and GaN(0001), with two interfaces", "formula": "Ga155Ta9H18N120O84", "method": "Quenched from the melt with the learned potential PET-MAD, and partly relaxed in r²SCAN with the channel's inner planes held. The barriers use this stack's line-up, HSE06 edges for the channel, and dielectric-dependent PBE0 edges for the vibrating glass. The channel is two mirrored halves, whose backs are capped with hydrogen and face each other across a gap.", "check_against_measurements": {"summary": "Barriers for holes were compared with 18 photoemission values from three groups, mostly of simple oxides on GaN. A change of insulator within one group's values was 0.63 eV off, against 1.03 eV for predicting no change, but among the metal oxides alone it was hardly better than predicting no change. Barriers for electrons failed the same check (1.6 eV off, no better than no change), and oxynitrides, the interface's own dipole and the other properties are unchecked.", "properties": {"barrier for holes": {"bar": "missed, with an error in a change of 0.63 eV, where 0.5 was allowed and predicting no change gives 1.03", "least_change_taken_as_resolved": "0.65 eV"}}, "failed": {"barrier for electrons": "an error in a change of 1.63 eV, against a bar of 0.50 and 1.60 for predicting no change"}}, "known_limit": "Against 12 measured cases on GaN and SiC, ten of this method's conduction edges were within about 0.8 eV, as often high as low. MgO's was about 3 eV too low, and that of an oxide of Al and Ti 1.5 eV too high. So a change in the barrier for electrons between insulators was no better than predicting none.", "caveats": ["By our own rule, a cell is partly crystallised if its cations' strongest Bragg peak is over half a perfect crystal's. Glassy ones have 0.15 to 0.4 of it, and some lie between.", "The hybrid's gaps of these glasses can miss those of real films by about 2 eV either way. Silica's is 9.9 eV against a measured 8.9 (Afanas'ev and Stesmans, 2000), and MgO's barriers on GaN are 2.3 eV for holes and 0.1 for electrons, against a measured 1.2 and 2.8 (Supardan and colleagues, 2019)."], "against_photoemission": "This very pair wasn't compared. In the check's Ga₂O₃ on GaN, the insulator's conduction edge over the channel's valence edge is 0.38 eV below one group's measured value, and the barrier for holes is within 0.1 eV of one group's measured value. This design may miss by another amount.", "quench_ps": 14.1, "partly_crystallised": false, "strongest_bragg_peak_of_the_cations": 0.228, "barriers_ev": {"electrons": 0.902, "holes": 1.42}, "r2scan_gap_at_one_k_point_ev": 2.36, "largest_force_left_ev_angstrom": 0.029, "structure_from_learned_potential": {"lattice_angstrom": [[9.567, 5.524, 0.0], [-9.567, 5.524, 0.0], [0.0, 0.0, 46.022]], "sites_fractional": [["Ga", 0.9987, 0.4956, 0.6106], ["Ga", 0.165, 0.8319, 0.6066], ["Ga", 0.9998, 0.997, 0.6082], ["Ga", 0.1614, 0.3292, 0.608], ["Ga", 0.3308, 0.6663, 0.6115], ["Ga", 0.3328, 0.1666, 0.6079], ["Ga", 0.4942, 0.4975, 0.6091], ["Ga", 0.6643, 0.8352, 0.6103], ["Ga", 0.4944, 0.9971, 0.6091], ["Ga", 0.6603, 0.3329, 0.6102], ["Ga", 0.8271, 0.6645, 0.6092], ["Ga", 0.8281, 0.1642, 0.6097], ["N", 0.1642, 0.6616, 0.5957], ["N", 0.3324, 0.0001, 0.5943], ["N", 0.1646, 0.1634, 0.5946], ["N", 0.3279, 0.4996, 0.5961], ["N", 0.4977, 0.8316, 0.5961], ["N", 0.4967, 0.334, 0.5944], ["N", 0.6615, 0.6677, 0.5956], ["N", 0.8322, 0.9994, 0.5959], ["N", 0.6621, 0.1659, 0.5963], ["N", 0.8316, 0.4986, 0.597], ["N", 0.9955, 0.8281, 0.595], ["N", 0.9937, 0.3288, 0.5952], ["Ga", 0.1666, 0.665, 0.5534], ["Ga", 0.3339, 0.0005, 0.5525], ["Ga", 0.1667, 0.1663, 0.5527], ["Ga", 0.3329, 0.5005, 0.5536], ["Ga", 0.4996, 0.8327, 0.5536], ["Ga", 0.4999, 0.3337, 0.5528], ["Ga", 0.6659, 0.6671, 0.5534], ["Ga", 0.833, 1.0, 0.5534], ["Ga", 0.6661, 0.1669, 0.5536], ["Ga", 0.8334, 0.4997, 0.5539], ["Ga", 0.9991, 0.8324, 0.5528], ["Ga", 0.9988, 0.3328, 0.5532], ["N", 0.0, 0.5, 0.5393], ["N", 0.1667, 0.8333, 0.5393], ["N", 0.0, 0.0, 0.5393], ["N", 0.1667, 0.3333, 0.5393], ["N", 0.3333, 0.6667, 0.5393], ["N", 0.3333, 0.1667, 0.5393], ["N", 0.5, 0.5, 0.5393], ["N", 0.6667, 0.8333, 0.5393], ["N", 0.5, 0.0, 0.5393], ["N", 0.6667, 0.3333, 0.5393], ["N", 0.8333, 0.6667, 0.5393], ["N", 0.8333, 0.1667, 0.5393], ["Ga", 0.0, 0.5, 0.4968], ["Ga", 0.1667, 0.8333, 0.4968], ["Ga", 0.0, 0.0, 0.4968], ["Ga", 0.1667, 0.3333, 0.4968], ["Ga", 0.3333, 0.6667, 0.4968], ["Ga", 0.3333, 0.1667, 0.4968], ["Ga", 0.5, 0.5, 0.4968], ["Ga", 0.6667, 0.8333, 0.4968], ["Ga", 0.5, 0.0, 0.4968], ["Ga", 0.6667, 0.3333, 0.4968], ["Ga", 0.8333, 0.6667, 0.4968], ["Ga", 0.8333, 0.1667, 0.4968], ["N", 0.1667, 0.6667, 0.4829], ["N", 0.3333, 1.0, 0.4829], ["N", 0.1667, 0.1667, 0.4829], ["N", 0.3333, 0.5, 0.4829], ["N", 0.5, 0.8333, 0.4829], ["N", 0.5, 0.3333, 0.4829], ["N", 0.6667, 0.6667, 0.4829], ["N", 0.8333, 1.0, 0.4829], ["N", 0.6667, 0.1667, 0.4829], ["N", 0.8333, 0.5, 0.4829], ["N", 0.0, 0.8333, 0.4829], ["N", 1.0, 0.3333, 0.4829], ["Ga", 0.1667, 0.6667, 0.4404], ["Ga", 0.3333, 1.0, 0.4404], ["Ga", 0.1667, 0.1667, 0.4404], ["Ga", 0.3333, 0.5, 0.4404], ["Ga", 0.5, 0.8333, 0.4404], ["Ga", 0.5, 0.3333, 0.4404], ["Ga", 0.6667, 0.6667, 0.4404], ["Ga", 0.8333, 1.0, 0.4404], ["Ga", 0.6667, 0.1667, 0.4404], ["Ga", 0.8333, 0.5, 0.4404], ["Ga", 0.0, 0.8333, 0.4404], ["Ga", 1.0, 0.3333, 0.4404], ["N", 0.0, 0.5, 0.4265], ["N", 0.1667, 0.8333, 0.4265], ["N", 0.0, 0.0, 0.4265], ["N", 0.1667, 0.3333, 0.4265], ["N", 0.3333, 0.6667, 0.4265], ["N", 0.3333, 0.1667, 0.4265], ["N", 0.5, 0.5, 0.4265], ["N", 0.6667, 0.8333, 0.4265], ["N", 0.5, 0.0, 0.4265], ["N", 0.6667, 0.3333, 0.4265], ["N", 0.8333, 0.6667, 0.4265], ["N", 0.8333, 0.1667, 0.4265], ["Ga", 0.0, 0.5, 0.3839], ["Ga", 0.1667, 0.8333, 0.3839], ["Ga", 0.0, 0.0, 0.3839], ["Ga", 0.1667, 0.3333, 0.3839], ["Ga", 0.3333, 0.6667, 0.3839], ["Ga", 0.3333, 0.1667, 0.3839], ["Ga", 0.5, 0.5, 0.3839], ["Ga", 0.6667, 0.8333, 0.3839], ["Ga", 0.5, 0.0, 0.3839], ["Ga", 0.6667, 0.3333, 0.3839], ["Ga", 0.8333, 0.6667, 0.3839], ["Ga", 0.8333, 0.1667, 0.3839], ["N", 0.1667, 0.6667, 0.37], ["N", 0.3333, 1.0, 0.37], ["N", 0.1667, 0.1667, 0.37], ["N", 0.3333, 0.5, 0.37], ["N", 0.5, 0.8333, 0.37], ["N", 0.5, 0.3333, 0.37], ["N", 0.6667, 0.6667, 0.37], ["N", 0.8333, 1.0, 0.37], ["N", 0.6667, 0.1667, 0.37], ["N", 0.8333, 0.5, 0.37], ["N", 0.0, 0.8333, 0.37], ["N", 1.0, 0.3333, 0.37], ["H", 0.3333, 1.0, 0.3479], ["H", 0.1667, 0.1667, 0.3479], ["H", 0.3333, 0.5, 0.3479], ["H", 0.5, 0.8333, 0.3479], ["H", 0.6667, 0.6667, 0.3479], ["H", 0.6667, 0.1667, 0.3479], ["H", 0.8333, 0.5, 0.3479], ["H", 0.0, 0.8333, 0.3479], ["H", 1.0, 0.3333, 0.3479], ["Ga", 0.0054, 0.4989, 0.9985], ["Ga", 0.1742, 0.8375, 0.9982], ["Ga", 0.0063, 0.0024, 0.0023], ["Ga", 0.1767, 0.3392, 0.0005], ["Ga", 0.3371, 0.6682, 0.9998], ["Ga", 0.3387, 0.1669, 0.9992], ["Ga", 0.5015, 0.5033, 0.9997], ["Ga", 0.6711, 0.8353, 0.0006], ["Ga", 0.5099, 0.0073, 0.9997], ["Ga", 0.67, 0.3396, 0.999], ["Ga", 0.8394, 0.6678, 0.002], ["Ga", 0.8404, 0.1708, 0.002], ["N", 0.1692, 0.6673, 0.0127], ["N", 0.3415, 0.0033, 0.0139], ["N", 0.1739, 0.1697, 0.0135], ["N", 0.3391, 0.5046, 0.0152], ["N", 0.5051, 0.8379, 0.013], ["N", 0.5032, 0.3363, 0.0133], ["N", 0.67, 0.6674, 0.014], ["N", 0.8372, 0.0018, 0.0147], ["N", 0.6731, 0.1744, 0.0137], ["N", 0.8391, 0.5005, 0.0135], ["N", 0.0071, 0.8346, 0.0147], ["N", 0.0078, 0.3363, 0.0144], ["Ga", 0.1667, 0.6667, 0.0555], ["Ga", 0.3341, 0.0003, 0.056], ["Ga", 0.1684, 0.1677, 0.0563], ["Ga", 0.3342, 0.5006, 0.0567], ["Ga", 0.5004, 0.8339, 0.056], ["Ga", 0.5004, 0.3337, 0.0559], ["Ga", 0.6665, 0.6663, 0.0564], ["Ga", 0.8337, 0.0, 0.0568], ["Ga", 0.6671, 0.1679, 0.0562], ["Ga", 0.8342, 0.4994, 0.0561], ["Ga", 0.0016, 0.8333, 0.0566], ["Ga", 0.0016, 0.3345, 0.0565], ["N", 0.0, 0.5, 0.0703], ["N", 0.1667, 0.8333, 0.0703], ["N", 0.0, 0.0, 0.0703], ["N", 0.1667, 0.3333, 0.0703], ["N", 0.3333, 0.6667, 0.0703], ["N", 0.3333, 0.1667, 0.0703], ["N", 0.5, 0.5, 0.0703], ["N", 0.6667, 0.8333, 0.0703], ["N", 0.5, 0.0, 0.0703], ["N", 0.6667, 0.3333, 0.0703], ["N", 0.8333, 0.6667, 0.0703], ["N", 0.8333, 0.1667, 0.0703], ["Ga", 0.0, 0.5, 0.1129], ["Ga", 0.1667, 0.8333, 0.1129], ["Ga", 0.0, 0.0, 0.1129], ["Ga", 0.1667, 0.3333, 0.1129], ["Ga", 0.3333, 0.6667, 0.1129], ["Ga", 0.3333, 0.1667, 0.1129], ["Ga", 0.5, 0.5, 0.1129], ["Ga", 0.6667, 0.8333, 0.1129], ["Ga", 0.5, 0.0, 0.1129], ["Ga", 0.6667, 0.3333, 0.1129], ["Ga", 0.8333, 0.6667, 0.1129], ["Ga", 0.8333, 0.1667, 0.1129], ["N", 0.1667, 0.6667, 0.1268], ["N", 0.3333, 1.0, 0.1268], ["N", 0.1667, 0.1667, 0.1268], ["N", 0.3333, 0.5, 0.1268], ["N", 0.5, 0.8333, 0.1268], ["N", 0.5, 0.3333, 0.1268], ["N", 0.6667, 0.6667, 0.1268], ["N", 0.8333, 1.0, 0.1268], ["N", 0.6667, 0.1667, 0.1268], ["N", 0.8333, 0.5, 0.1268], ["N", 0.0, 0.8333, 0.1268], ["N", 1.0, 0.3333, 0.1268], ["Ga", 0.1667, 0.6667, 0.1693], ["Ga", 0.3333, 1.0, 0.1693], ["Ga", 0.1667, 0.1667, 0.1693], ["Ga", 0.3333, 0.5, 0.1693], ["Ga", 0.5, 0.8333, 0.1693], ["Ga", 0.5, 0.3333, 0.1693], ["Ga", 0.6667, 0.6667, 0.1693], ["Ga", 0.8333, 1.0, 0.1693], ["Ga", 0.6667, 0.1667, 0.1693], ["Ga", 0.8333, 0.5, 0.1693], ["Ga", 0.0, 0.8333, 0.1693], ["Ga", 1.0, 0.3333, 0.1693], ["N", 0.0, 0.5, 0.1832], ["N", 0.1667, 0.8333, 0.1832], ["N", 0.0, 0.0, 0.1832], ["N", 0.1667, 0.3333, 0.1832], ["N", 0.3333, 0.6667, 0.1832], ["N", 0.3333, 0.1667, 0.1832], ["N", 0.5, 0.5, 0.1832], ["N", 0.6667, 0.8333, 0.1832], ["N", 0.5, 0.0, 0.1832], ["N", 0.6667, 0.3333, 0.1832], ["N", 0.8333, 0.6667, 0.1832], ["N", 0.8333, 0.1667, 0.1832], ["Ga", 0.0, 0.5, 0.2257], ["Ga", 0.1667, 0.8333, 0.2257], ["Ga", 0.0, 0.0, 0.2257], ["Ga", 0.1667, 0.3333, 0.2257], ["Ga", 0.3333, 0.6667, 0.2257], ["Ga", 0.3333, 0.1667, 0.2257], ["Ga", 0.5, 0.5, 0.2257], ["Ga", 0.6667, 0.8333, 0.2257], ["Ga", 0.5, 0.0, 0.2257], ["Ga", 0.6667, 0.3333, 0.2257], ["Ga", 0.8333, 0.6667, 0.2257], ["Ga", 0.8333, 0.1667, 0.2257], ["N", 0.1667, 0.6667, 0.2396], ["N", 0.3333, 1.0, 0.2396], ["N", 0.1667, 0.1667, 0.2396], ["N", 0.3333, 0.5, 0.2396], ["N", 0.5, 0.8333, 0.2396], ["N", 0.5, 0.3333, 0.2396], ["N", 0.6667, 0.6667, 0.2396], ["N", 0.8333, 1.0, 0.2396], ["N", 0.6667, 0.1667, 0.2396], ["N", 0.8333, 0.5, 0.2396], ["N", 0.0, 0.8333, 0.2396], ["N", 1.0, 0.3333, 0.2396], ["H", 0.3333, 1.0, 0.2618], ["H", 0.1667, 0.1667, 0.2618], ["H", 0.3333, 0.5, 0.2618], ["H", 0.5, 0.8333, 0.2618], ["H", 0.6667, 0.6667, 0.2618], ["H", 0.6667, 0.1667, 0.2618], ["H", 0.8333, 0.5, 0.2618], ["H", 0.0, 0.8333, 0.2618], ["H", 1.0, 0.3333, 0.2618], ["Ga", 0.474, 0.1934, 0.6729], ["O", 0.0735, 0.2629, 0.7415], ["Ta", 0.8505, 0.8314, 0.9447], ["O", 0.9572, 0.9606, 0.8102], ["Ta", 0.6545, 0.0111, 0.6767], ["O", 0.3736, 0.3903, 0.7472], ["O", 0.4187, 0.1731, 0.7498], ["O", 0.4913, 0.2297, 0.9062], ["O", 0.0516, 0.041, 0.8634], ["O", 0.3226, 0.1018, 0.8552], ["O", 0.7559, 0.9518, 0.8583], ["O", 0.0063, 0.9773, 0.6484], ["Ga", 0.4906, 0.3336, 0.9398], ["O", 0.6681, 0.3716, 0.958], ["O", 0.4759, 0.851, 0.6984], ["Ga", 0.785, 0.3351, 0.8163], ["Ga", 0.4182, 0.5812, 0.6745], ["Ga", 0.6084, 0.0391, 0.8313], ["O", 0.3323, 0.0023, 0.6946], ["Ga", 0.8392, 0.4642, 0.9382], ["O", 0.2658, 0.203, 0.7003], ["O", 0.9734, 0.3882, 0.8064], ["O", 0.8483, 0.1793, 0.9621], ["O", 0.6745, 0.9533, 0.8057], ["O", 0.9644, 0.4968, 0.7524], ["Ga", 0.0218, 0.309, 0.9415], ["O", 0.8112, 0.1551, 0.6508], ["Ga", 0.566, 0.1567, 0.7638], ["O", 0.5472, 0.7395, 0.7512], ["O", 0.5344, 0.0368, 0.9587], ["O", 0.1876, 0.2134, 0.8061], ["O", 0.6826, 0.7126, 0.8085], ["Ga", 0.6885, 0.7226, 0.7273], ["Ga", 0.9904, 0.54, 0.685], ["O", 0.9837, 0.1542, 0.9179], ["O", 0.1983, 0.5253, 0.8529], ["Ga", 0.443, 0.8285, 0.7392], ["O", 0.8512, 0.8425, 0.7048], ["O", 0.4787, 0.4852, 0.9597], ["O", 0.3748, 0.93, 0.9071], ["Ga", 0.5337, 0.3806, 0.738], ["O", 0.684, 0.3333, 0.7458], ["O", 0.6873, 0.5716, 0.747], ["O", 0.264, 0.48, 0.6963], ["Ga", 0.837, 0.5566, 0.764], ["O", 0.1794, 0.963, 0.7952], ["O", 0.5461, 0.3535, 0.6984], ["Ga", 0.1491, 0.061, 0.8274], ["O", 0.4185, 0.4091, 0.9101], ["O", 0.2719, 0.3163, 0.8637], ["O", 0.9267, 0.357, 0.7013], ["Ga", 0.5178, 0.659, 0.7887], ["O", 0.187, 0.3597, 0.961], ["Ga", 0.7835, 0.8852, 0.8247], ["O", 0.8658, 0.8614, 0.9048], ["O", 0.8436, 0.672, 0.9612], ["Ga", 0.1624, 0.8015, 0.7793], ["O", 0.4872, 0.9832, 0.6496], ["Ga", 0.5054, 0.87, 0.8957], ["Ta", 0.9124, 0.0401, 0.8849], ["Ga", 0.7299, 0.0057, 0.7679], ["O", 0.6832, 0.0047, 0.9067], ["O", 0.6117, 0.1716, 0.8021], ["O", 0.006, 0.4638, 0.6499], ["O", 0.1295, 0.6846, 0.81], ["Ga", 0.2327, 0.3349, 0.7187], ["O", 0.57, 0.4088, 0.852], ["Ga", 0.7011, 0.1199, 0.9366], ["O", 0.9979, 0.9788, 0.9625], ["O", 0.8052, 0.2993, 0.9157], ["O", 0.6252, 0.3387, 0.6488], ["O", 0.3206, 0.1584, 0.648], ["Ga", 0.9417, 0.0319, 0.7211], ["O", 0.3522, 0.6486, 0.9609], ["Ga", 0.3112, 0.9402, 0.8701], ["O", 0.4456, 0.6859, 0.906], ["Ta", 0.3037, 0.8297, 0.675], ["O", 0.6212, 0.1612, 0.6905], ["O", 0.1978, 0.4494, 0.7816], ["O", 0.4656, 0.9207, 0.8565], ["Ta", 0.4201, 0.2917, 0.8751], ["O", 0.7179, 0.2146, 0.8488], ["O", 0.5892, 0.63, 0.6941], ["Ga", 0.3091, 0.352, 0.7854], ["O", 0.1697, 0.4426, 0.9124], ["Ga", 0.8365, 0.8394, 0.6655], ["O", 0.798, 0.6704, 0.6491], ["O", 0.8379, 0.9324, 0.7553], ["Ga", 0.9856, 0.2867, 0.6699], ["O", 0.2832, 0.8157, 0.7514], ["O", 0.7603, 0.0246, 0.7076], ["O", 0.6979, 0.8338, 0.9605], ["Ga", 0.66, 0.5434, 0.8236], ["O", 0.1922, 0.828, 0.6452], ["O", 0.2049, 0.8587, 0.9597], ["Ta", 0.943, 0.6484, 0.8716], ["O", 0.9676, 0.2405, 0.8679], ["O", 0.3834, 0.684, 0.8058], ["Ga", 0.2693, 0.0702, 0.7253], ["Ga", 0.6502, 0.5089, 0.6712], ["O", 0.5762, 0.004, 0.7517], ["O", 0.4885, 0.4983, 0.6488], ["Ga", 0.004, 0.9251, 0.7743], ["Ga", 0.3579, 0.9989, 0.9431], ["O", 0.6896, 0.8718, 0.6516], ["O", 0.1276, 0.7977, 0.8682], ["O", 0.9147, 0.4756, 0.8589], ["O", 0.8785, 0.5927, 0.9093], ["O", 0.8299, 0.1965, 0.7667], ["Ta", 0.3544, 0.532, 0.9321], ["O", 0.9754, 0.7439, 0.7669], ["O", 0.3645, 0.1652, 0.9588], ["O", 0.9845, 0.4648, 0.9583], ["O", 0.1547, 0.6907, 0.6954], ["O", 0.4815, 0.4812, 0.7996], ["Ga", 0.1568, 0.1488, 0.6657], ["Ga", 0.1529, 0.372, 0.8751], ["Ta", 0.0006, 0.357, 0.7647], ["O", 0.1332, 0.2905, 0.6468], ["O", 0.0183, 0.1535, 0.6902], ["O", 0.3539, 0.6878, 0.6521], ["O", 0.8155, 0.5172, 0.6929], ["Ga", 0.744, 0.3342, 0.7072], ["Ga", 0.8454, 0.3015, 0.8773], ["O", 0.7613, 0.4787, 0.8013], ["Ta", 0.1942, 0.5627, 0.8145], ["O", 0.0921, 0.0103, 0.7391], ["O", 0.8184, 0.6708, 0.8494]]}, "structure_after_r2scan": {"lattice_angstrom": [[9.567, 5.524, 0.0], [-9.567, 5.524, 0.0], [0.0, 0.0, 46.022]], "sites_fractional": [["Ga", 0.9973, 0.496, 0.6111], ["Ga", 0.1634, 0.8318, 0.6069], ["Ga", 0.9979, 0.9971, 0.6088], ["Ga", 0.1593, 0.3287, 0.6082], ["Ga", 0.3297, 0.6667, 0.6114], ["Ga", 0.3311, 0.1665, 0.6082], ["Ga", 0.4925, 0.4974, 0.6089], ["Ga", 0.6624, 0.8352, 0.6104], ["Ga", 0.493, 0.9972, 0.6093], ["Ga", 0.6584, 0.3328, 0.6104], ["Ga", 0.8254, 0.6649, 0.6096], ["Ga", 0.827, 0.1645, 0.61], ["N", 0.1629, 0.662, 0.5959], ["N", 0.3308, 0.9999, 0.5946], ["N", 0.1628, 0.163, 0.5949], ["N", 0.3258, 0.4992, 0.5962], ["N", 0.4964, 0.8319, 0.5961], ["N", 0.4949, 0.3337, 0.5944], ["N", 0.6603, 0.668, 0.5957], ["N", 0.8308, 0.9996, 0.5962], ["N", 0.661, 0.166, 0.5965], ["N", 0.8302, 0.4991, 0.5973], ["N", 0.9941, 0.8288, 0.5954], ["N", 0.9922, 0.3294, 0.5955], ["Ga", 0.1664, 0.665, 0.5535], ["Ga", 0.3338, 0.0006, 0.5527], ["Ga", 0.1664, 0.1662, 0.5528], ["Ga", 0.3325, 0.5005, 0.5536], ["Ga", 0.4996, 0.8328, 0.5536], ["Ga", 0.4996, 0.3335, 0.5528], ["Ga", 0.6658, 0.6672, 0.5534], ["Ga", 0.8329, 0.0001, 0.5535], ["Ga", 0.666, 0.1669, 0.5538], ["Ga", 0.8333, 0.4999, 0.5541], ["Ga", 0.9989, 0.8326, 0.553], ["Ga", 0.9986, 0.3329, 0.5533], ["N", 0.0, 0.5, 0.5393], ["N", 0.1667, 0.8333, 0.5393], ["N", 0.0, 0.0, 0.5393], ["N", 0.1667, 0.3333, 0.5393], ["N", 0.3333, 0.6667, 0.5393], ["N", 0.3333, 0.1667, 0.5393], ["N", 0.5, 0.5, 0.5393], ["N", 0.6667, 0.8333, 0.5393], ["N", 0.5, 0.0, 0.5393], ["N", 0.6667, 0.3333, 0.5393], ["N", 0.8333, 0.6667, 0.5393], ["N", 0.8333, 0.1667, 0.5393], ["Ga", 0.0, 0.5, 0.4968], ["Ga", 0.1667, 0.8333, 0.4968], ["Ga", 0.0, 0.0, 0.4968], ["Ga", 0.1667, 0.3333, 0.4968], ["Ga", 0.3333, 0.6667, 0.4968], ["Ga", 0.3333, 0.1667, 0.4968], ["Ga", 0.5, 0.5, 0.4968], ["Ga", 0.6667, 0.8333, 0.4968], ["Ga", 0.5, 0.0, 0.4968], ["Ga", 0.6667, 0.3333, 0.4968], ["Ga", 0.8333, 0.6667, 0.4968], ["Ga", 0.8333, 0.1667, 0.4968], ["N", 0.1667, 0.6667, 0.4829], ["N", 0.3333, 1.0, 0.4829], ["N", 0.1667, 0.1667, 0.4829], ["N", 0.3333, 0.5, 0.4829], ["N", 0.5, 0.8333, 0.4829], ["N", 0.5, 0.3333, 0.4829], ["N", 0.6667, 0.6667, 0.4829], ["N", 0.8333, 1.0, 0.4829], ["N", 0.6667, 0.1667, 0.4829], ["N", 0.8333, 0.5, 0.4829], ["N", 0.0, 0.8333, 0.4829], ["N", 1.0, 0.3333, 0.4829], ["Ga", 0.1667, 0.6667, 0.4404], ["Ga", 0.3333, 1.0, 0.4404], ["Ga", 0.1667, 0.1667, 0.4404], ["Ga", 0.3333, 0.5, 0.4404], ["Ga", 0.5, 0.8333, 0.4404], ["Ga", 0.5, 0.3333, 0.4404], ["Ga", 0.6667, 0.6667, 0.4404], ["Ga", 0.8333, 1.0, 0.4404], ["Ga", 0.6667, 0.1667, 0.4404], ["Ga", 0.8333, 0.5, 0.4404], ["Ga", 0.0, 0.8333, 0.4404], ["Ga", 1.0, 0.3333, 0.4404], ["N", 0.0, 0.5, 0.4265], ["N", 0.1667, 0.8333, 0.4265], ["N", 0.0, 0.0, 0.4265], ["N", 0.1667, 0.3333, 0.4265], ["N", 0.3333, 0.6667, 0.4265], ["N", 0.3333, 0.1667, 0.4265], ["N", 0.5, 0.5, 0.4265], ["N", 0.6667, 0.8333, 0.4265], ["N", 0.5, 0.0, 0.4265], ["N", 0.6667, 0.3333, 0.4265], ["N", 0.8333, 0.6667, 0.4265], ["N", 0.8333, 0.1667, 0.4265], ["Ga", 0.0, 0.5, 0.3839], ["Ga", 0.1667, 0.8333, 0.3839], ["Ga", 0.0, 0.0, 0.3839], ["Ga", 0.1667, 0.3333, 0.3839], ["Ga", 0.3333, 0.6667, 0.3839], ["Ga", 0.3333, 0.1667, 0.3839], ["Ga", 0.5, 0.5, 0.3839], ["Ga", 0.6667, 0.8333, 0.3839], ["Ga", 0.5, 0.0, 0.3839], ["Ga", 0.6667, 0.3333, 0.3839], ["Ga", 0.8333, 0.6667, 0.3839], ["Ga", 0.8333, 0.1667, 0.3839], ["N", 0.1667, 0.6667, 0.37], ["N", 0.3333, 1.0, 0.37], ["N", 0.1667, 0.1667, 0.37], ["N", 0.3333, 0.5, 0.37], ["N", 0.5, 0.8333, 0.37], ["N", 0.5, 0.3333, 0.37], ["N", 0.6667, 0.6667, 0.37], ["N", 0.8333, 1.0, 0.37], ["N", 0.6667, 0.1667, 0.37], ["N", 0.8333, 0.5, 0.37], ["N", 0.0, 0.8333, 0.37], ["N", 1.0, 0.3333, 0.37], ["H", 0.3333, 1.0, 0.3479], ["H", 0.1667, 0.1667, 0.3479], ["H", 0.3333, 0.5, 0.3479], ["H", 0.5, 0.8333, 0.3479], ["H", 0.6667, 0.6667, 0.3479], ["H", 0.6667, 0.1667, 0.3479], ["H", 0.8333, 0.5, 0.3479], ["H", 0.0, 0.8333, 0.3479], ["H", 1.0, 0.3333, 0.3479], ["Ga", 0.0045, 0.5001, 0.9991], ["Ga", 0.1738, 0.8373, 0.9986], ["Ga", 0.0041, 0.9988, 0.0004], ["Ga", 0.1757, 0.3402, 0.0003], ["Ga", 0.3374, 0.6685, 0.0005], ["Ga", 0.3375, 0.1673, 0.9995], ["Ga", 0.5007, 0.5032, 0.0002], ["Ga", 0.6722, 0.832, 0.9993], ["Ga", 0.5098, 0.0077, 0.9997], ["Ga", 0.6679, 0.3389, 0.9995], ["Ga", 0.8385, 0.6655, 0.0038], ["Ga", 0.8391, 0.1717, 0.0015], ["N", 0.1695, 0.668, 0.0131], ["N", 0.3414, 0.0039, 0.014], ["N", 0.1703, 0.1677, 0.0128], ["N", 0.3386, 0.5043, 0.0155], ["N", 0.5079, 0.8387, 0.0126], ["N", 0.5014, 0.3358, 0.0138], ["N", 0.6695, 0.6665, 0.0145], ["N", 0.8369, 0.0012, 0.0133], ["N", 0.6723, 0.1741, 0.0139], ["N", 0.8375, 0.4976, 0.0145], ["N", 0.0068, 0.8348, 0.0148], ["N", 0.0069, 0.3365, 0.0144], ["Ga", 0.1666, 0.6668, 0.0557], ["Ga", 0.3343, 0.0004, 0.0561], ["Ga", 0.1674, 0.1671, 0.0559], ["Ga", 0.3339, 0.5005, 0.0569], ["Ga", 0.5012, 0.8343, 0.0558], ["Ga", 0.5001, 0.3337, 0.0561], ["Ga", 0.6661, 0.6663, 0.0567], ["Ga", 0.8337, 0.9998, 0.0561], ["Ga", 0.6669, 0.1678, 0.0563], ["Ga", 0.8339, 0.4986, 0.0567], ["Ga", 0.0019, 0.8341, 0.0567], ["Ga", 0.0013, 0.3345, 0.0564], ["N", 0.0, 0.5, 0.0703], ["N", 0.1667, 0.8333, 0.0703], ["N", 0.0, 0.0, 0.0703], ["N", 0.1667, 0.3333, 0.0703], ["N", 0.3333, 0.6667, 0.0703], ["N", 0.3333, 0.1667, 0.0703], ["N", 0.5, 0.5, 0.0703], ["N", 0.6667, 0.8333, 0.0703], ["N", 0.5, 0.0, 0.0703], ["N", 0.6667, 0.3333, 0.0703], ["N", 0.8333, 0.6667, 0.0703], ["N", 0.8333, 0.1667, 0.0703], ["Ga", 0.0, 0.5, 0.1129], ["Ga", 0.1667, 0.8333, 0.1129], ["Ga", 0.0, 0.0, 0.1129], ["Ga", 0.1667, 0.3333, 0.1129], ["Ga", 0.3333, 0.6667, 0.1129], ["Ga", 0.3333, 0.1667, 0.1129], ["Ga", 0.5, 0.5, 0.1129], ["Ga", 0.6667, 0.8333, 0.1129], ["Ga", 0.5, 0.0, 0.1129], ["Ga", 0.6667, 0.3333, 0.1129], ["Ga", 0.8333, 0.6667, 0.1129], ["Ga", 0.8333, 0.1667, 0.1129], ["N", 0.1667, 0.6667, 0.1268], ["N", 0.3333, 1.0, 0.1268], ["N", 0.1667, 0.1667, 0.1268], ["N", 0.3333, 0.5, 0.1268], ["N", 0.5, 0.8333, 0.1268], ["N", 0.5, 0.3333, 0.1268], ["N", 0.6667, 0.6667, 0.1268], ["N", 0.8333, 1.0, 0.1268], ["N", 0.6667, 0.1667, 0.1268], ["N", 0.8333, 0.5, 0.1268], ["N", 0.0, 0.8333, 0.1268], ["N", 1.0, 0.3333, 0.1268], ["Ga", 0.1667, 0.6667, 0.1693], ["Ga", 0.3333, 1.0, 0.1693], ["Ga", 0.1667, 0.1667, 0.1693], ["Ga", 0.3333, 0.5, 0.1693], ["Ga", 0.5, 0.8333, 0.1693], ["Ga", 0.5, 0.3333, 0.1693], ["Ga", 0.6667, 0.6667, 0.1693], ["Ga", 0.8333, 1.0, 0.1693], ["Ga", 0.6667, 0.1667, 0.1693], ["Ga", 0.8333, 0.5, 0.1693], ["Ga", 0.0, 0.8333, 0.1693], ["Ga", 1.0, 0.3333, 0.1693], ["N", 0.0, 0.5, 0.1832], ["N", 0.1667, 0.8333, 0.1832], ["N", 0.0, 0.0, 0.1832], ["N", 0.1667, 0.3333, 0.1832], ["N", 0.3333, 0.6667, 0.1832], ["N", 0.3333, 0.1667, 0.1832], ["N", 0.5, 0.5, 0.1832], ["N", 0.6667, 0.8333, 0.1832], ["N", 0.5, 0.0, 0.1832], ["N", 0.6667, 0.3333, 0.1832], ["N", 0.8333, 0.6667, 0.1832], ["N", 0.8333, 0.1667, 0.1832], ["Ga", 0.0, 0.5, 0.2257], ["Ga", 0.1667, 0.8333, 0.2257], ["Ga", 0.0, 0.0, 0.2257], ["Ga", 0.1667, 0.3333, 0.2257], ["Ga", 0.3333, 0.6667, 0.2257], ["Ga", 0.3333, 0.1667, 0.2257], ["Ga", 0.5, 0.5, 0.2257], ["Ga", 0.6667, 0.8333, 0.2257], ["Ga", 0.5, 0.0, 0.2257], ["Ga", 0.6667, 0.3333, 0.2257], ["Ga", 0.8333, 0.6667, 0.2257], ["Ga", 0.8333, 0.1667, 0.2257], ["N", 0.1667, 0.6667, 0.2396], ["N", 0.3333, 1.0, 0.2396], ["N", 0.1667, 0.1667, 0.2396], ["N", 0.3333, 0.5, 0.2396], ["N", 0.5, 0.8333, 0.2396], ["N", 0.5, 0.3333, 0.2396], ["N", 0.6667, 0.6667, 0.2396], ["N", 0.8333, 1.0, 0.2396], ["N", 0.6667, 0.1667, 0.2396], ["N", 0.8333, 0.5, 0.2396], ["N", 0.0, 0.8333, 0.2396], ["N", 1.0, 0.3333, 0.2396], ["H", 0.3333, 1.0, 0.2618], ["H", 0.1667, 0.1667, 0.2618], ["H", 0.3333, 0.5, 0.2618], ["H", 0.5, 0.8333, 0.2618], ["H", 0.6667, 0.6667, 0.2618], ["H", 0.6667, 0.1667, 0.2618], ["H", 0.8333, 0.5, 0.2618], ["H", 0.0, 0.8333, 0.2618], ["H", 1.0, 0.3333, 0.2618], ["Ga", 0.4695, 0.1958, 0.6734], ["O", 0.0752, 0.279, 0.7429], ["Ta", 0.8497, 0.807, 0.9418], ["O", 0.9554, 0.9761, 0.8116], ["Ta", 0.6509, 0.0142, 0.6768], ["O", 0.3697, 0.3961, 0.7472], ["O", 0.4121, 0.1771, 0.7502], ["O", 0.4861, 0.2408, 0.9059], ["O", 0.044, 0.0623, 0.8643], ["O", 0.3171, 0.1171, 0.8556], ["O", 0.751, 0.9822, 0.8576], ["O", 0.0009, 0.9785, 0.6494], ["Ga", 0.4865, 0.3389, 0.9402], ["O", 0.6622, 0.3687, 0.9586], ["O", 0.473, 0.8559, 0.6988], ["Ga", 0.7777, 0.3425, 0.8136], ["Ga", 0.4109, 0.5786, 0.6739], ["Ga", 0.622, 0.056, 0.8341], ["O", 0.3283, 0.0029, 0.6949], ["Ga", 0.8392, 0.4936, 0.9411], ["O", 0.2638, 0.2047, 0.7006], ["O", 0.9726, 0.4092, 0.8064], ["O", 0.8465, 0.1944, 0.9619], ["O", 0.6737, 0.9682, 0.8056], ["O", 0.9618, 0.5128, 0.7517], ["Ga", 0.0228, 0.3296, 0.942], ["O", 0.8094, 0.1572, 0.6512], ["Ga", 0.5588, 0.1621, 0.7645], ["O", 0.5434, 0.7479, 0.7512], ["O", 0.5331, 0.0457, 0.9589], ["O", 0.1874, 0.2321, 0.8076], ["O", 0.679, 0.729, 0.8098], ["Ga", 0.6738, 0.7201, 0.727], ["Ga", 0.9874, 0.5412, 0.6859], ["O", 0.9889, 0.176, 0.9185], ["O", 0.1983, 0.542, 0.8533], ["Ga", 0.4413, 0.8408, 0.7398], ["O", 0.8398, 0.8416, 0.7056], ["O", 0.4779, 0.4894, 0.9602], ["O", 0.3733, 0.9417, 0.9077], ["Ga", 0.5285, 0.384, 0.7382], ["O", 0.6775, 0.3373, 0.7462], ["O", 0.6823, 0.5769, 0.747], ["O", 0.2554, 0.476, 0.6951], ["Ga", 0.8364, 0.5724, 0.7642], ["O", 0.1771, 0.98, 0.7963], ["O", 0.5422, 0.3561, 0.6987], ["Ga", 0.1453, 0.0781, 0.8287], ["O", 0.4206, 0.4244, 0.9104], ["O", 0.2702, 0.3332, 0.8648], ["O", 0.9228, 0.359, 0.7023], ["Ga", 0.5156, 0.6752, 0.7896], ["O", 0.1857, 0.3702, 0.9612], ["Ga", 0.7817, 0.9033, 0.8255], ["O", 0.8582, 0.8781, 0.9039], ["O", 0.8469, 0.6533, 0.9638], ["Ga", 0.1615, 0.8189, 0.7807], ["O", 0.484, 0.9838, 0.6497], ["Ga", 0.5094, 0.8897, 0.8967], ["Ta", 0.9059, 0.0596, 0.8865], ["Ga", 0.7334, 0.0249, 0.7683], ["O", 0.6861, 0.0301, 0.9076], ["O", 0.6069, 0.179, 0.8027], ["O", 0.0038, 0.4653, 0.6506], ["O", 0.1314, 0.7058, 0.8119], ["Ga", 0.2271, 0.3354, 0.7189], ["O", 0.5687, 0.4257, 0.8523], ["Ga", 0.6998, 0.1491, 0.9369], ["O", 0.9892, 0.9559, 0.9607], ["O", 0.8029, 0.3281, 0.9164], ["O", 0.6208, 0.3399, 0.6489], ["O", 0.317, 0.1592, 0.6483], ["Ga", 0.9349, 0.0298, 0.721], ["O", 0.3571, 0.659, 0.9616], ["Ga", 0.3142, 0.9601, 0.8708], ["O", 0.4535, 0.7059, 0.9069], ["Ta", 0.3001, 0.8304, 0.6753], ["O", 0.6175, 0.1641, 0.6907], ["O", 0.1967, 0.4676, 0.7819], ["O", 0.4698, 0.9413, 0.8579], ["Ta", 0.4181, 0.3076, 0.8749], ["O", 0.7233, 0.2415, 0.8487], ["O", 0.5801, 0.6283, 0.6939], ["Ga", 0.3055, 0.3679, 0.7856], ["O", 0.1749, 0.464, 0.913], ["Ga", 0.8301, 0.8395, 0.666], ["O", 0.7933, 0.6716, 0.6494], ["O", 0.8423, 0.9526, 0.7566], ["Ga", 0.9833, 0.2896, 0.6705], ["O", 0.2843, 0.8363, 0.7524], ["O", 0.7577, 0.029, 0.7075], ["O", 0.7013, 0.8085, 0.9596], ["Ga", 0.6584, 0.5589, 0.8236], ["O", 0.1873, 0.828, 0.6458], ["O", 0.2042, 0.8597, 0.9601], ["Ta", 0.9416, 0.6813, 0.874], ["O", 0.9643, 0.2631, 0.8694], ["O", 0.3815, 0.7015, 0.8062], ["Ga", 0.2646, 0.0701, 0.7258], ["Ga", 0.6457, 0.5088, 0.6711], ["O", 0.5775, 0.0157, 0.7514], ["O", 0.4843, 0.4979, 0.6485], ["Ga", 0.002, 0.9402, 0.7755], ["Ga", 0.3544, 0.0041, 0.9439], ["O", 0.6853, 0.8732, 0.6518], ["O", 0.1263, 0.8269, 0.87], ["O", 0.9276, 0.5128, 0.8658], ["O", 0.8688, 0.6402, 0.9129], ["O", 0.8292, 0.2156, 0.7684], ["Ta", 0.3593, 0.5476, 0.9318], ["O", 0.9727, 0.7578, 0.7688], ["O", 0.3592, 0.1688, 0.959], ["O", 0.9852, 0.4792, 0.9584], ["O", 0.1535, 0.6916, 0.6962], ["O", 0.479, 0.4967, 0.7998], ["Ga", 0.1534, 0.1501, 0.6663], ["Ga", 0.1505, 0.389, 0.8758], ["Ta", 0.001, 0.3743, 0.7643], ["O", 0.127, 0.2876, 0.6469], ["O", 0.0182, 0.1595, 0.6918], ["O", 0.3501, 0.6885, 0.6522], ["O", 0.8118, 0.5186, 0.6929], ["Ga", 0.739, 0.3367, 0.7079], ["Ga", 0.846, 0.3293, 0.8781], ["O", 0.7578, 0.4919, 0.8012], ["Ta", 0.1922, 0.5799, 0.8152], ["O", 0.0881, 0.015, 0.7391], ["O", 0.8158, 0.6877, 0.8494]]}, "definitions": "The barrier for holes is the channel's valence edge less the insulator's, and that for electrons is the insulator's conduction edge less the channel's. By our own rule, the glass's valence edge passes over one filled level for every 20 anions, which in oxides usually puts it 0.2 to 0.7 eV under the highest, and with nitrogen can put it further. Its conduction edge passes over up to as many empty levels that are spread over fewer than ten atoms.", "run_times": ["r²SCAN and HSE06 on the channel's crystal (4 atoms): 11 s on 16 vCPUs (Intel Xeon).", "melt, quench and vibrations of the glass with PET-MAD, 6 runs (119 atoms): 1,304 to 4,100 s each on 4 vCPUs (AMD EPYC, Intel Xeon).", "r²SCAN relaxation of the glass in the DFT code, 6 runs (119 atoms): 457 to 924 s each on 16 vCPUs (AMD EPYC, Intel Xeon).", "levels of the glass in the DFT code, once with HSE06 and twice with dielectric-dependent PBE0, 6 runs (119 atoms): 410 to 1,255 s each on 16 vCPUs (AMD EPYC, Intel Xeon).", "melt and quench of the insulator on the channel with PET-MAD, 10 runs (296 atoms): 1,293 to 9,352 s each on 16 vCPUs (AMD EPYC).", "r²SCAN relaxation of the stack in the DFT code, 10 runs (386 atoms): 459 to 924 s each on 16 vCPUs (Intel Xeon)."]}